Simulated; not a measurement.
{"formula": "W2MoTe2Se4", "space_group": "P3m1", "property": "band gap under pressure", "method": {"name": "r²SCAN+rVV10, from cells of slightly less and more volume with the shape and atoms relaxed, at 0 K", "program": "dft", "known_error": "In our tests of r²SCAN on nine mostly stiff crystals without moments, the gap's dE/d ln V was on average 1.0 eV from the measured one and its dE/dP 7 meV per GPa, though a soft crystal's error per GPa can be many times that."}, "notes": ["Its molecules, chains or layers are only weakly bound to one another, so the modulus, and any slope per GPa, is rough.", "The slopes leave out spin–orbit coupling, which can change them.", "The remaining notes are on the crystal's structure and ground state.", "Without spin–orbit coupling, a narrow gap in r²SCAN+rVV10 of a compound of Sb, Te, Hg or Tl can be too wide as well as too narrow."], "caution": "Some of these results are doubtful; see the notes after them.", "values": {"gap_slope_with_pressure_meV_per_GPa": 15.4, "gap_slope_with_log_volume_eV": -0.52, "least_direct_gap_slope_with_log_volume_eV": -1.72, "hydrostatic_bulk_modulus_GPa": 33.7}, "structure": {"cell": {"a": 3.372, "c": 20.933}, "sites": [["W", "1a", 0, 0, 0], ["W", "1b", "1/3", "2/3", 0.311], ["Mo", "1a", 0, 0, 0.6403], ["Te", "1b", "1/3", "2/3", 0.5514], ["Te", "1b", "1/3", "2/3", 0.7292], ["Se", "1a", 0, 0, 0.2327], ["Se", "1a", 0, 0, 0.3894], ["Se", "1b", "1/3", "2/3", 0.0784], ["Se", "1b", "1/3", "2/3", 0.9216]], "relaxed_in": "r²SCAN+rVV10", "starting_structure": "a calculated one from the Alexandria database"}, "ground_state": {"method": "r²SCAN+rVV10", "program": "dft", "energy_above_hull_meV_per_atom": 40, "band_gap_eV": 0.87, "band_gap_with_spin_orbit_eV": 0.8, "magnetic_order": "none"}, "notes_on_the_results": {"notes": ["With 2% less and more volume (steps of 0.02 in ln V), and the shape and atoms relaxed, the pressure changes by +0.77 and −0.58 GPa, which is a bulk modulus of 33.7 GPa. Each 1% of volume changes a by 0.13% and c by 0.74%.", "The r²SCAN+rVV10 gap changes by +11 meV when squeezed and by −10 meV when stretched, so dE/d ln V is −0.52 eV and dE/dP is 15.4 meV per GPa.", "The least direct gap changes by +34 meV when squeezed and by −35 meV when stretched, so its dE/d ln V is −1.72 eV and its dE/dP is 51.2 meV per GPa.", "Its elastic constants didn't settle whether the structure is mechanically stable, and these results are for it with its symmetry kept.", "A slope of under 1 eV in the volume is within the method's error, so even its sign is unsure."]}, "run_times": {"this_property": ["r²SCAN+rVV10 relaxation in a fixed cell, 7 runs (9 atoms, 242 k-points): from 10 s (4 steps) to 41 s (5 steps) on 16 vCPUs, summing to 2.4 min.", "r²SCAN+rVV10 single point with band energies, 3 runs (9 atoms, 144 k-points, bands at 30 k-points): 26 s each on 4 vCPUs (Intel Xeon), summing to 78 s.", "Together these used 43 vCPU-minutes."]}}